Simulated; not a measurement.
{"formula": "CaScBi", "space_group": "P4/nmm", "property": "relaxed structure and formation energy", "method": {"name": "r²SCAN+rVV10", "program": "dft"}, "notes": ["A learned potential took the relaxation's first steps, and DFT finished it. No distortion of lower symmetry was looked for, except any that an order of spins or orbitals brings, so the crystal may be unstable against one.", "The values with spin–orbit coupling rest on a further run, with no atom moved and the spins started along c. All the others leave it out. In our tests on four compounds of Pb, formation energies lay 0.12 eV per atom below measured enthalpies on average without the coupling, and 0.03 below with it.", "The hull is built from a list of measured and predicted phases of these elements, in the same method. Most of those were relaxed by a learned potential and then loosely by DFT, which in a few left the potential's cell as it was.", "In our tests the cohesive energies of 22 transition metals missed by 0.4 eV per atom on average, and a compound carries its elements' errors in proportion.", "Without spin–orbit coupling, which lowers free atoms of Tl, Pb, Bi and Po, the cohesive energy is too high.", "The states at the Fermi level are averaged over about 0.1 eV.", "The formation energy is relative to fcc Ca, hcp Sc (ferromagnetic in r²SCAN+rVV10, unlike the real metal; the moments lower that metal by about 40 meV per Sc atom) and rhombohedral Bi.", "r²SCAN+rVV10 can give a metal moments that are too large, or that the real one lacks, and can choose the wrong order."], "caution": "Some of these results are doubtful; see the notes after them.", "values": {"formation_energy_eV_per_atom": -0.797, "energy_above_hull_meV_per_atom": 38, "cohesive_energy_eV_per_atom": 3.79, "band_gap_eV": 0.0, "states_at_fermi_level_per_eV_per_atom": 0.69, "unenhanced_sommerfeld_coefficient_mJ_per_K2_per_mol_of_atoms": 1.64, "density_g_per_cm3": 5.74, "volume_Å3_per_atom": 28.37, "magnetic_order": "antiferromagnetic", "kind_of_order_is_decided_in_this_method": true, "net_moment_μB_per_formula_unit": 0.0, "formation_energy_with_spin_orbit_eV_per_atom": -0.772, "band_gap_with_spin_orbit_eV": 0.0, "states_at_fermi_level_with_spin_orbit_per_eV_per_atom": 0.71, "dimensions_of_bonding": 3, "is_polar": false, "nearest_neighbours_Å": {"Sc–Bi": 3.13, "Ca–Bi": 3.27}, "neighbours": {"Ca": "5 Bi (4 at 3.27 and 1 at 3.31 Å), 4 Sc at 3.66 Å and 4 Ca at 4.12 Å", "Sc": "4 Bi at 3.13 Å, 4 Sc at 3.19 Å and 4 Ca at 3.66 Å", "Bi": "4 Sc at 3.13 Å and 5 Ca (4 at 3.27 and 1 at 3.31 Å)"}, "lowest_mixture_of_other_formulas": [{"formula": "Ca5Bi3", "space_group": "Pnma", "share_of_atoms": 0.533, "formation_energy_eV_per_atom": -1.048, "structure_is_from": "the Materials Project"}, {"formula": "Sc2Bi", "space_group": "P4/nmm", "share_of_atoms": 0.4, "formation_energy_eV_per_atom": -0.681, "structure_is_by_analogy": true}, {"formula": "Sc", "share_of_atoms": 0.067}], "energy_above_that_mixture_meV_per_atom": 34}, "structure": {"origin_choice": 2, "cell": {"a": 4.511, "c": 8.365}, "sites": [["Ca", "2c", 0.25, 0.25, 0.3446], ["Sc", "2a", 0.75, 0.25, 0], ["Bi", "2c", 0.25, 0.25, 0.7404]], "relaxed_in": "r²SCAN+rVV10", "before_relaxation": {"source": "a calculated one from the Alexandria database", "space_group": "P4/nmm", "origin_choice": 2, "cell": {"a": 4.552, "c": 8.403}, "sites": [["Ca", "2c", 0.25, 0.25, 0.3421], ["Sc", "2a", 0.75, 0.25, 0], ["Bi", "2c", 0.25, 0.25, 0.7429]]}}, "notes_on_the_results": {"notes": ["The crystal lies 38 meV per atom above another structure of this formula, one from Alexandria in space group I4/mmm. That structure has a formation energy of −0.835 eV per atom and 28.6 Å³ per atom, and is listed with 6 atoms in its primitive cell. On its own mesh of k-points, that structure's gap is zero in r²SCAN+rVV10 (a full calculation may find another magnetic order, and a gap that differs by about 1 eV).", "In its magnetic order, a distortion shifts atoms by up to 0.03 Å, which is averaged out in the structure that is given."], "on_the_method": {"known_error": "On compounds with a large volume per atom in our tests, it missed measured formation enthalpies by 0.06 eV per atom and volumes by 1.7% on average. Its competing phases and elements may have used any of our builds. Put on one zero, their energies agreed within 0.13 meV per atom in nine of ten, but about one magnetic run in fifty ended in another state."}}, "run_times": {"relaxation_and_ground_state": ["The learned potential PET-MAD, first guess at the structure, which DFT may not use (6 atoms): 12 s on 4 vCPUs (AMD EPYC).", "r²SCAN+rVV10 single point, 6 runs (6 atoms): from 4 s (192 k-points, light settings) to 21 s (192 k-points, spin-polarised, light settings) on 4 vCPUs, summing to 84 s.", "r²SCAN+rVV10 single point, 12 runs (spin-polarised): from 6 s (12 atoms, 96 k-points, light settings) to 40 s (24 atoms, 64 k-points, light settings) on 16 vCPUs, summing to 3.7 min.", "r²SCAN+rVV10 relaxation, 4 runs (spin-polarised): from 12 s (6 atoms, 216 k-points, 4 steps) to 42 s (24 atoms, 64 k-points, 4 steps) on 16 vCPUs, summing to 1.9 min.", "r²SCAN+rVV10 single point (6 atoms, 192 k-points, spin-polarised, light settings): 26 s on 4 vCPUs (AMD EPYC).", "r²SCAN+rVV10 single point with band energies (24 atoms, 128 k-points, bands at 69 k-points, spin-polarised): 62 s on 16 vCPUs (AMD EPYC).", "r²SCAN+rVV10 single point with density of states (24 atoms, 49 k-points, 392-point k-mesh for the density of states, spin-polarised): 41 s on 16 vCPUs (AMD EPYC).", "r²SCAN+rVV10+SOC single point with density of states (24 atoms, 49 k-points, 392-point k-mesh for the density of states): 6.8 min on 16 vCPUs (Intel Xeon).", "Together these used 3.9 vCPU-hours."]}}